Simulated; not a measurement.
{"formula": "CaCrP2O7", "space_group": "P2_1/c", "property": "effective masses", "method": {"name": "r²SCAN+U without spin–orbit coupling or phonons, as the bare bands' conductivity masses, averaged over each edge's carriers at 300 K", "program": "The DFT code and BoltzTraP2 26.3.1"}, "notes": ["A carrier's mass is the harmonic mean over directions.", "The distance to the next band is the least at one k-point, among the states within 0.1 eV of the edge.", "The moments are held in their order, which a real crystal may have lost at 300 K. Another order, even of nearly the same energy, can halve or double a heavy mass.", "Values are capped at 50 mₑ. A heavier mass is only rough, and the interpolation's noise can make it far too light.", "These masses can depend strongly on the U, and with the same U two codes differed by a quarter in one of our tests. Real carriers in such a crystal may hop as small polarons, which are left out.", "Coordinates of k are in the reciprocal axes of the conventional cell.", "The remaining notes are on the crystal's structure and ground state.", "In our tests on oxides, the gap in r²SCAN with a U missed measured ones by 0.5 eV on average, and was about as often too wide as too narrow.", "r²SCAN+U can choose the wrong magnetic order, or give one to a crystal that really has none."], "caution": "Some of these results are doubtful; see the notes after them.", "values": {"electron_mass_mₑ": 5.9, "electron_masses_by_direction_mₑ": {"at 3° from the normal to the ab plane": 2.5, "at 3° from a": 9.2, "along b": "over 50"}, "electron_density_of_states_mass_mₑ": 7.5, "effective_density_of_conduction_states_at_300_K_per_cm3": 5.1e+20, "conduction_bottom_at": "Γ", "distance_to_the_next_conduction_band_of_its_spin_eV": 0.01, "hole_mass_mₑ": 49, "hole_masses_by_direction_mₑ": {"at 5° from c": 19, "at 5° from the normal to the bc plane": "over 50", "along b": "over 50"}, "hole_density_of_states_mass_mₑ": 21, "effective_density_of_valence_states_at_300_K_per_cm3": 2.4e+21, "valence_top_at": "zone-boundary point k = (0.5, 0, 0)", "distance_to_the_next_valence_band_of_its_spin_eV": 0.0}, "structure": {"cell": {"a": 7.41, "b": 8.84, "c": 9.124, "beta": 117.85}, "sites": [["Ca", "4e", 0.2376, 0.042, 0.3891], ["Cr", "4e", 0.2756, 0.0724, 0.8964], ["P", "4e", 0.0083, 0.7455, 0.9575], ["P", "4e", 0.4437, 0.7233, 0.2593], ["O", "4e", 0.0502, 0.1026, 0.6505], ["O", "4e", 0.0294, 0.613, 0.3756], ["O", "4e", 0.123, 0.236, 0.9554], ["O", "4e", 0.2296, 0.6906, 0.0984], ["O", "4e", 0.403, 0.217, 0.3051], ["O", "4e", 0.4385, 0.6291, 0.8412], ["O", "4e", 0.4662, 0.5867, 0.3725]], "relaxed_in": "r²SCAN+U (U = 1 eV on Cr)", "starting_structure": "a calculated one from the Materials Project"}, "ground_state": {"method": "r²SCAN+U", "program": "dft", "energy_above_hull_meV_per_atom": 55, "magnetic_order": "antiferromagnetic"}, "notes_on_the_results": {"notes": ["Electrons, whose edge lies at Γ: 2.53 mₑ at 3° from the normal to the ab plane, 9.19 at 3° from a and 5300 along b, with a harmonic mean of 5.95. Their density-of-states mass, with all bands and valleys, is 7.47 mₑ. At the edge's own wavevector, the next band of its spin lies 0.22 eV higher. Among the states within 0.1 eV of the edge, that vertical distance falls to about 0.01 eV.", "Holes, whose edge lies at the zone-boundary point k = (0.5, 0, 0): 18.6 mₑ at 5° from c, 140 at 5° from the normal to the bc plane and 1200 along b, with a harmonic mean of 48.8. Their density-of-states mass, with all bands and valleys, is 20.8 mₑ. At the edge's own wavevector, the next band of its spin lies 0.07 eV lower. Among the states within 0.1 eV of the edge, that vertical distance falls to zero.", "HSE06 puts the valence top at zone-boundary point k = (0.5, 0.5, 0), so the holes' masses may differ from these.", "The gap of these bands, 1.97 eV, is well under HSE06's, 3.92, but HSE06 can overstate the gaps of such compounds, so either may be the nearer.", "The remaining notes are on the crystal's structure and ground state.", "Another structure of this formula, a measured one (COD 1534853) in space group P-1, lies 40 meV per atom below the crystal."], "on_the_method": {"known_error": "We have no test on magnets or on bands as narrow as its electrons' and holes', whose masses depend strongly on the functional and the U, and whose real carriers often hop as small polarons."}}, "run_times": {"this_property": ["r²SCAN+U single point with band energies, 6 runs (44 atoms, 72 k-points, spin-polarised): from 84 s (bands at 1 k-point) to 6.3 min (bands at 320 k-points) on 16 vCPUs, summing to 22 min.", "BoltzTraP2, band interpolation and Boltzmann transport (44 atoms, 8 bands, 330 irreducible k-points): 5 s on 4 vCPUs (AMD EPYC).", "Together these used 5.8 vCPU-hours."]}}